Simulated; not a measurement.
{"material": "amorphous Zr₃₆Hf₃₃Ta₃₁ oxide", "family": "amorphous high-κ oxides", "design": {"base": "Hf", "second": "Zr", "second_percent": 36, "third": "Ta", "third_percent": 31, "fourth": null, "fourth_percent": 0, "nitrogen": 0}, "nominal_atomic_percent": {"Hf": 10.46, "O": 68.3, "Ta": 9.83, "Zr": 11.41}, "method": "One cell of this glass, which learned potentials quenched from the melt and DFT then relaxed. One cell's values scatter about the glass's. Springs kept the hot anions from pairing. So fast a quench leaves more disorder than a real glass has, and the composition may really crystallise or unmix. VASP then calculated the cells in r²SCAN+rVV10 at one k-point, without spin. A cell counts as relaxed if no force is over 0.15 eV/Å. A learned potential proposes how the ions follow a strain or a field, and directions in which it slides are pinned. That can leave one cell's modulus a fifth too high. The moduli are Voigt's averages, an upper bound. Neighbours are counted within 1.32 times the cation's usual distance to its three nearest anions, and their means are over the cations. The mean bond length averages each kind of bond's median. The formation energy is from the elements' crystals and molecules, whose runs had their own cutoff and k-meshes, with no correction. The electrons' responses are plain r²SCAN's. The spectrum is of independent electrons on a finer mesh, with the empty bands raised by HSE06's shift. Tauc's line is fitted where α is 30,000 to 200,000 per cm, and no gap is given where it ends well below the cells' lowest transitions. The index is at 633 nm, from ε∞ in a finite field, with that spectrum's dispersion.", "check_against_measurements": {"summary": "Against measurements on dense films and bulk glasses of oxides and oxynitrides, this method's mean error, and its root-mean-square error in a change, were: density 1% low and 5% (45 cases); Young's modulus 18% low and 21% (29 cases); index 1% high and 3% (34 cases); dielectric constant κ 3% low and 37% (76 cases); Tauc gap 13% low and 23% (31 cases, and 1 with no value). Over amorphous materials of all sorts, they were 1% high and 2% for 50 bond lengths, and 1% high and 13% for 53 coordination numbers. No formation energy or thermal conductivity was compared.", "properties": {"density": {"bar": "met", "least_change_taken_as_resolved": "12%"}, "Young's modulus": {"bar": "missed, with an error in a change of 21% (23% among films), against a bar of 11% and 64% for predicting no change", "least_change_taken_as_resolved": "26%"}, "refractive index": {"bar": "missed, with an error in a change of 4.1% among films, against a bar of 3.5% and 19% for predicting no change", "least_change_taken_as_resolved": "7%"}, "dielectric constant κ": {"bar": "missed, with an error in a change of 37% (45% among films), against a bar of 15% and 90% for predicting no change", "least_change_taken_as_resolved": "57%"}, "Tauc gap": {"bar": "missed, with an error in a change of 23%, against a bar of 9% and 39% for predicting no change", "least_change_taken_as_resolved": "26%"}, "mean bond length": {"bar": "missed, with an error in a change of 2.7% among films, against a bar of 2% and 22% for predicting no change", "least_change_taken_as_resolved": "4%"}, "mean coordination number": {"bar": "missed, with an error in a change of 13% (15% among films), against a bar of 10% and 69% for predicting no change", "least_change_taken_as_resolved": "17%"}}}, "known_limit": "In the comparison with measurements, five of nine films with much La or Zr had a calculated κ of 1.6 to 1.8 times the measured one, though two of LaLuO₃ had a third too little. So a rise in κ that comes from adding either may not be real.", "atoms_in_the_cell": {"Hf": 11, "O": 71, "Ta": 10, "Zr": 12}, "density_g_per_cm3": 7.365, "youngs_modulus_gpa": 124.988, "mean_coordination": 6.091, "mean_bond_length_angstrom": 2.073, "formation_energy_ev_per_atom": -3.474, "bulk_modulus_gpa": 111.075, "shear_modulus_gpa": 47.616, "failures": [], "structure_from_the_learned_potential": {"cubic_cell_side_angstrom": 11.091, "positions_angstrom": {"Hf": [[4.649, 1.674, 0.518], [3.767, 7.362, 3.294], [6.734, 6.92, 1.255], [6.828, 6.632, 5.918], [1.877, 7.238, 6.537], [9.642, 5.328, 10.368], [1.548, 6.968, 0.671], [5.012, 9.374, 5.615], [8.965, 11.018, 8.698], [9.226, 6.514, 3.015], [7.016, 8.357, 8.74]], "O": [[0.202, 1.306, 0.461], [8.719, 6.306, 0.802], [5.707, 9.964, 1.694], [10.759, 10.594, 9.727], [5.664, 1.367, 2.291], [10.95, 7.819, 6.839], [9.984, 4.409, 8.334], [8.94, 9.012, 9.05], [4.866, 10.896, 7.016], [7.026, 10.456, 8.572], [4.907, 7.615, 1.715], [1.061, 9.991, 7.674], [6.477, 8.276, 10.772], [4.03, 5.469, 4.079], [3.633, 6.395, 7.091], [7.636, 2.998, 4.563], [3.466, 0.129, 1.319], [8.526, 1.265, 10.17], [8.59, 6.273, 5.129], [5.449, 7.557, 4.647], [3.337, 1.083, 3.969], [10.234, 6.734, 9.086], [5.345, 0.158, 10.472], [3.555, 1.062, 8.812], [5.414, 2.81, 9.855], [0.017, 1.416, 4.751], [0.582, 5.326, 11.079], [6.527, 4.769, 6.65], [2.175, 3.513, 4.517], [0.01, 7.147, 2.09], [8.059, 6.884, 7.595], [2.312, 0.606, 6.426], [4.634, 8.805, 8.967], [9.743, 10.707, 6.907], [0.91, 5.521, 6.992], [1.873, 7.465, 4.467], [2.677, 10.077, 10.213], [0.542, 8.478, 10.834], [3.906, 4.973, 9.367], [2.936, 2.6, 11.02], [6.022, 10.627, 4.252], [3.807, 9.409, 3.839], [7.639, 2.779, 1.384], [1.228, 3.391, 9.292], [7.091, 5.447, 2.818], [3.232, 8.936, 6.446], [4.818, 2.595, 7.193], [7.787, 8.164, 2.567], [0.462, 10.136, 4.618], [4.554, 3.52, 1.985], [3.344, 7.375, 10.753], [7.281, 1.822, 7.385], [2.018, 7.75, 8.552], [2.313, 3.291, 7.092], [6.369, 8.458, 6.786], [5.138, 2.944, 4.692], [2.227, 8.426, 2.033], [5.816, 6.502, 8.891], [5.851, 5.277, 0.381], [10.113, 8.017, 4.074], [7.8, 4.664, 9.666], [2.694, 5.86, 2.022], [10.09, 4.792, 3.146], [8.838, 0.074, 1.685], [0.004, 1.74, 7.395], [8.813, 10.717, 4.191], [1.422, 3.551, 2.196], [10.069, 2.049, 2.646], [10.522, 3.968, 5.766], [9.964, 3.455, 0.098], [0.192, 10.13, 2.145]], "Ta": [[5.986, 4.736, 9.771], [6.521, 3.01, 6.096], [3.144, 4.28, 2.962], [3.819, 6.929, 8.888], [0.378, 0.15, 6.328], [10.299, 0.246, 3.366], [9.116, 1.839, 0.739], [0.661, 8.51, 3.363], [4.425, 11.046, 3.009], [0.362, 3.612, 7.441]], "Zr": [[0.965, 3.216, 0.241], [9.86, 6.133, 6.966], [6.533, 3.486, 2.925], [3.225, 3.05, 8.915], [0.984, 10.479, 0.149], [11.001, 8.591, 8.869], [0.057, 3.377, 3.907], [3.055, 10.26, 8.068], [5.705, 0.94, 8.494], [3.344, 2.216, 5.677], [7.405, 10.101, 2.749], [4.555, 9.272, 0.054]]}}, "structure_relaxed_by_dft": {"cubic_cell_side_angstrom": 11.062, "positions_angstrom": {"Hf": [[4.65, 1.676, 0.536], [3.761, 7.34, 3.297], [6.715, 6.896, 1.248], [6.809, 6.6, 5.906], [1.884, 7.199, 6.51], [9.633, 5.336, 10.341], [1.543, 6.961, 0.664], [5.006, 9.345, 5.61], [8.927, 11.025, 8.624], [9.207, 6.549, 3.001], [7.011, 8.33, 8.716]], "O": [[0.154, 1.31, 0.471], [8.702, 6.317, 0.802], [5.639, 9.915, 1.711], [10.726, 10.602, 9.657], [5.658, 1.323, 2.301], [10.939, 7.785, 6.783], [9.955, 4.387, 8.351], [8.918, 9.008, 9.014], [4.86, 10.856, 7.004], [7.002, 10.408, 8.55], [4.883, 7.577, 1.707], [1.072, 9.962, 7.636], [6.459, 8.242, 10.741], [4.079, 5.439, 4.058], [3.641, 6.342, 7.051], [7.657, 2.977, 4.542], [3.421, 0.164, 1.319], [8.474, 1.287, 10.116], [8.571, 6.283, 5.1], [5.437, 7.539, 4.626], [3.303, 1.139, 3.943], [10.213, 6.727, 9.037], [5.331, 0.143, 10.462], [3.547, 1.046, 8.796], [5.398, 2.786, 9.857], [11.049, 1.424, 4.733], [0.597, 5.314, 11.043], [6.567, 4.722, 6.649], [2.171, 3.543, 4.546], [0.011, 7.173, 2.067], [8.04, 6.848, 7.571], [2.314, 0.604, 6.395], [4.626, 8.764, 8.939], [9.732, 10.614, 6.858], [0.932, 5.486, 7.008], [1.872, 7.423, 4.446], [2.671, 10.043, 10.184], [0.541, 8.468, 10.78], [3.9, 4.947, 9.335], [2.925, 2.594, 11.01], [5.974, 10.604, 4.248], [3.759, 9.391, 3.852], [7.569, 2.781, 1.358], [1.211, 3.352, 9.286], [7.078, 5.444, 2.824], [3.229, 8.885, 6.428], [4.853, 2.575, 7.191], [7.747, 8.161, 2.557], [0.477, 10.144, 4.571], [4.538, 3.484, 1.974], [3.336, 7.324, 10.721], [7.328, 1.751, 7.382], [2.026, 7.731, 8.517], [2.312, 3.242, 7.102], [6.345, 8.417, 6.776], [5.164, 2.923, 4.696], [2.246, 8.418, 2.01], [5.812, 6.472, 8.854], [5.822, 5.263, 0.378], [10.088, 8.048, 4.06], [7.795, 4.671, 9.676], [2.657, 5.849, 2.048], [10.098, 4.835, 3.14], [8.808, 0.085, 1.666], [11.027, 1.726, 7.363], [8.776, 10.685, 4.168], [1.413, 3.521, 2.219], [10.003, 2.081, 2.642], [10.465, 3.993, 5.782], [9.926, 3.47, 0.112], [0.195, 10.121, 2.115]], "Ta": [[5.978, 4.717, 9.736], [6.564, 2.959, 6.097], [3.135, 4.261, 2.966], [3.815, 6.902, 8.852], [0.383, 0.151, 6.293], [10.25, 0.263, 3.323], [9.064, 1.853, 0.72], [0.678, 8.516, 3.348], [4.364, 11.019, 3.007], [0.364, 3.597, 7.456]], "Zr": [[0.951, 3.208, 0.267], [9.841, 6.099, 6.936], [6.508, 3.49, 2.938], [3.222, 3.021, 8.925], [0.966, 10.469, 0.128], [10.957, 8.591, 8.812], [0.035, 3.392, 3.921], [3.051, 10.208, 8.053], [5.7, 0.92, 8.5], [3.36, 2.221, 5.679], [7.356, 10.103, 2.741], [4.539, 9.218, 0.064]]}}, "run_times": ["melt and quench on the learned potential PET-MAD-S 1.6 (with VASP's single points, to correct its pressure), 6 runs (98 to 104 atoms): 5,391 to 12,077 s each on 4 vCPUs (AMD EPYC).", "r²SCAN+rVV10 relaxation in VASP, 6 runs (98 to 104 atoms): 454 to 2,474 s each on 16 vCPUs (AMD EPYC, Intel Xeon).", "r²SCAN response to a field in VASP, 4 runs (98 to 104 atoms): 1,795 to 2,354 s each on 16 vCPUs (AMD EPYC).", "r²SCAN+rVV10 force constants in VASP, 4 runs (98 to 104 atoms): 612 to 1,220 s each on 16 vCPUs (AMD EPYC).", "r²SCAN+rVV10 elastic constants in VASP, 6 runs (98 to 104 atoms): 1,059 to 1,861 s each on 16 vCPUs (AMD EPYC, Intel Xeon).", "HSE06 levels in VASP, 4 runs (98 to 104 atoms): 232 to 695 s each on 16 vCPUs (AMD EPYC).", "r²SCAN optical spectrum in VASP, 4 runs (98 to 104 atoms): 545 to 2,161 s each on 16 vCPUs (AMD EPYC, Intel Xeon)."]}